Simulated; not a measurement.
{"formula": "Cu2InAlTe4", "space_group": "I-42m", "property": "point defect", "of": {"defect": "Ni on Cu's site"}, "method": {"name": "HSE06 supercell at one k-point, with the atoms held where r²SCAN+rVV10 left them after a search in PBEsol, and corrected for its size", "program": "VASP 6.6.1, with our DFT code for the band gap and the permittivities, and pydefect 0.10.1 for the correction", "known_error": "Twelve levels of V to Ni in five semiconductors, none an oxide or halide, lay 0.2 eV too near the valence band on average and up to 0.75."}, "notes": ["Charges from +3 to −1 were calculated, in a supercell of 48 atoms whose images lie 11.4 Å apart. There, at one mean-value k-point, away from Γ, VASP relaxed 22 defect structures with PBEsol, and then, with r²SCAN+rVV10, the best at each charge that the defect held. A relaxation stops, often at its first step in the second functional, once it is predicted to gain under 4 meV more in the first or 8 meV in the second, and that gain is counted. One that runs out of steps may have up to 50 meV left. The size correction (after Kumagai and Oba) uses a static permittivity of 11.5 to 12.0 by axis.", "Where Ni has a partly filled d or f shell, its levels are less sure, since its structures and spins come from semilocal functionals, and a hybrid too can misplace such a shell.", "Only the nearest neighbours are listed, so longer bonds may be left out.", "The remaining notes are on the crystal's structure and ground state.", "r²SCAN+rVV10 puts Cu's and Ag's filled d levels too high, so such a compound's gap is typically 0.6 to 1.1 eV too narrow, and can close.", "With spin–orbit coupling a gap in r²SCAN+rVV10 is usually too narrow, so it needn't be nearer the real one than the gap without."], "caution": "Some of these results are doubtful; see the notes after them.", "values": {"host_band_gap_eV": 1.19, "stable_charges": [1, 0], "transition_levels": [{"charges": "+1/0", "above_valence_band_eV": 0.06, "below_conduction_band_eV": 1.13}]}, "structure": {"cell": {"a": 6.1, "c": 12.197}, "sites": [["Cu", "4d", 0, 0.5, 0.25], ["In", "2a", 0, 0, 0], ["Al", "2b", 0, 0, 0.5], ["Te", "8i", 0.2372, 0.2372, 0.3638]], "relaxed_in": "r²SCAN+rVV10", "starting_structure": "a calculated one from the Alexandria database"}, "ground_state": {"method": "r²SCAN+rVV10", "program": "our DFT code", "energy_above_hull_meV_per_atom": 3, "magnetic_order": "none"}, "notes_on_the_results": {"notes": ["VASP then ran HSE06 on four of the defect's structures and on the perfect cell, with the atoms held. Those are the states that were stable in r²SCAN or might become so, with any other spin that lay lowest in PBEsol but that neither of the two could hold, and the hybrid hasn't tested any other charge. The valence-band top is the perfect cell's highest level, moved by r²SCAN's step from its k-point to the true top, and the gap of 1.2 eV is HSE06's by our DFT code. These values leave out spin–orbit coupling, which narrows the ground state's gap by 0.16 eV.", "As the Fermi level rises through the gap, the defect's charge goes from +1 to 0. (+1/0) lies 0.06 eV above the valence-band top and 1.13 eV below the conduction-band bottom. No negative state was found to be stable in the gap (though the crossing (0/−1) lies only 0.49 eV inside the conduction band).", "Counting from the valence-band top, the study from r²SCAN+rVV10's energies, in the same gap, has (+1/0) at 0.41 eV; (0/−1) at 1.10 eV.", "At a charge of +1, with two unpaired electrons and 77% of the atoms' spin on one Ni, it has 4 Te at 2.55 Å, where Cu had 4 Te at 2.57 Å. At a charge of 0, with one unpaired electron and 94% of the atoms' spin on one Ni, it has 4 Te at 2.53 Å, where Cu had 4 Te at 2.57 Å.", "In HSE06 some of the charge is in a band at a charge of +2, so that state is left out.", "The level (+1/0) lies so near the valence-band top that the charge +1 may not be stable."]}, "run_times": {"this_property": ["Our DFT code, r²SCAN single point, 2 runs (8 atoms): 9 s (75 k-points) and 13 s (200 k-points) on 4 vCPUs (AMD EPYC).", "Our DFT code, r²SCAN single point with band energies, 3 runs (8 atoms): from 9 s (5×5×5 k-mesh, bands at 7 k-points) to 28 s (5×5×5 k-mesh, bands at 70 k-points) on 4 vCPUs, summing to 46 s.", "Our DFT code, HSE06 single point with band energies (8 atoms, 75 k-points, bands at 2 k-points): 67 s on 16 vCPUs (AMD EPYC).", "Our DFT code, r²SCAN DFPT Γ-point phonons, permittivity and Born charges with their ground state (8 atoms, 200 k-points, further k-points of its own for the field's response): 75 s on 16 vCPUs (AMD EPYC).", "pydefect, finite-size charge corrections, 27 runs: 1 to 4 s each on 4 vCPUs, summing to 71 s.", "Its runs, timed or not, include those on the perfect crystal, and the semilocal search for the defect's structures."]}}